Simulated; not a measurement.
{"formula": "Fe2CoRuSb8", "space_group": "P2/m", "property": "orbital make-up of the electronic states", "method": {"name": "r²SCAN, with Löwdin's projections of the states", "program": "our DFT code", "known_error": "In our tests on 61 crystals, our DFT code and VASP agreed within 0.05 eV on a centre and 1 point on a share nine times in ten, but another choice of orbitals often changes a share by 10 to 60% of itself, and typically moves a centre by 0.1 eV, or by 0.3 for an early metal's d and 0.7 for a metal's p."}, "notes": ["Our DFT code projects the states on free atoms' orbitals, made orthogonal by Löwdin's method, and our own script averages over energy, so counts and shares are approximate.", "A shell's centre is the mean energy of the middle 80% of its filled states, over all its element's atoms, and its marks are the means around their 10% and 90% points. Its count includes its share of the bonds, so a formally empty shell has one too.", "Energies are from the Fermi level, and states are counted down to −12 eV, or −17 for Sb 5s and Sb 5p. A shell may have gaps between its marks, so its centre is a mean and needn't be a level. Weight in a distant band can pull a mark far out, and the centre too.", "Densities of states are of both spins, and are converged to about 5%, except beside narrow peaks and in dips. Those at the Fermi level are averaged over about 0.1 eV, so beside a steep edge they take in its tail.", "The rest of the states lies in shells that aren't named, such as most elements' outer s, or in no orbital, as between the atoms. Most metals' empty p shells aren't projected on, so their neighbours' counts and shares take in part of that weight.", "These states are calculated without spin–orbit coupling, which would split Sb 5p.", "The remaining notes are on the crystal's structure and ground state.", "r²SCAN puts the magnetic metals Cr, Fe and Co too low in energy beside many of their compounds, so one that has been made can seem unstable, most of all where that element is among its competing phases.", "r²SCAN can give a metal moments that are too large, or that the real one lacks, and can choose the wrong order."], "caution": "The crystal's structure or ground state is in some doubt; see the notes after the results.", "values": {"filled_shells": {"Fe 3d": {"electrons_per_atom": 7.0, "centre_eV": -1.79, "lower_mark_eV": -3.6, "upper_mark_eV": -0.5}, "Co 3d": {"electrons_per_atom": 8.0, "centre_eV": -2.03, "lower_mark_eV": -3.6, "upper_mark_eV": -1.0}, "Ru 4d": {"electrons_per_atom": 7.6, "centre_eV": -2.39, "lower_mark_eV": -4.9, "upper_mark_eV": -1.0}, "Sb 5s": {"electrons_per_atom": 1.7, "centre_eV": -9.45, "lower_mark_eV": -11.7, "upper_mark_eV": -5.0}, "Sb 5p": {"electrons_per_atom": 3.3, "centre_eV": -3.31, "lower_mark_eV": -7.3, "upper_mark_eV": -1.0}}, "states_at_the_fermi_level_per_eV_per_atom": 0.13, "mean_states_per_eV_per_atom_in_ranges_from_the_fermi_level": {"−1.5 to 0 eV": 0.83, "−0.3 to 0 eV": 0.28, "0 to 0.3 eV": 0.13, "0 to 1.5 eV": 0.44}, "shares_at_the_fermi_level_percent": {"Sb 5p": 45, "Fe 3d": 29, "Co 3d": 9, "Ru 4d": 9, "Sb 5s": 4, "the rest": 4}, "states_at_the_fermi_level_per_eV_per_atom_of_its_element": {"Fe 3d": 0.23, "Co 3d": 0.15, "Ru 4d": 0.14, "Sb 5s": 0.009, "Sb 5p": 0.088}}, "structure": {"cell": {"a": 5.823, "b": 3.247, "c": 13.126, "beta": 89.74}, "sites": [["Fe", "2m", 0.4979, 0, 0.7537], ["Co", "1b", 0, 0.5, 0], ["Ru", "1f", 0, 0.5, 0.5], ["Sb", "2m", 0.3083, 0, 0.9296], ["Sb", "2m", 0.3195, 0, 0.4254], ["Sb", "2n", 0.1901, 0.5, 0.1778], ["Sb", "2n", 0.1928, 0.5, 0.6815]], "relaxed_in": "r²SCAN", "starting_structure": "a calculated one, made by putting other elements into a structure from the Materials Project or the Crystallography Open Database and relaxing it with the learned potential PET-OMat"}, "ground_state": {"method": "r²SCAN", "program": "our DFT code", "energy_above_hull_meV_per_atom": 74, "magnetic_order": "ferrimagnetic", "kind_of_order_is_decided_in_this_method": false}, "notes_on_the_results": {"notes": ["Within 1.5 eV of the Fermi level the density of states, per eV and atom and averaged over about 0.1 eV, is highest (1.36) at the lower end of that range. Within 1.5 eV of the Fermi level it is lowest (0.12) at +0.10 eV.", "The remaining notes are on the crystal's structure and ground state.", "The magnetic order is undecided, since the lowest states are too close to rank with confidence."]}, "run_times": {"this_property": ["Our DFT code, r²SCAN single point with density of states (24 atoms, 7×7×7 k-mesh, 12×12×12 k-mesh for the density of states, spin-polarised): 11 min on 16 vCPUs (AMD EPYC)."]}}